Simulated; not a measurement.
{"formula": "La2Pd2Pb", "space_group": "P4/mbm", "property": "optical response and colour of a metal", "method": {"name": "r²SCAN", "program": "dft", "known_error": "In our tests on 21 metals, its reflectance near 633 nm missed the measured one by 4 percentage points in the median, but by 19 to 28 in copper, TiN and AuAl₂, and in an earlier test by 38 in VN."}, "notes": ["The spectrum is that of independent particles, without local fields or spin–orbit coupling. The free electrons' damping isn't calculated, but taken as 0.1 eV. The transitions between bands are smeared by 0.1 eV, and their lifetimes, which would smooth peaks and dips, are left out.", "A reflectance is a flat surface's at normal incidence, and the colour is that of its mirror reflection in daylight. They and ε are means over polarisations. The film is free-standing and has that mean ε, and the sunlight is AM1.5G. The sphere is far smaller than the wavelength, and a value for a range is a mean over photon energy. The dip is the lowest clear local minimum from 390 to 750 nm, and its place is only rough.", "r²SCAN misplaces the f levels of La, so the transitions from or to them are unreliable.", "The lowest plasmon is taken as the first energy at which ε₁ rises through zero with an ε₂ under 2, or under 5 if that zero is sharp. The strongest peak of energy loss can lie far higher. Over 8 eV ε₁ often grazes zero, so the plasmon can be many eV wide, and another zero could have counted. Its energy hasn't been tested against measurement."], "structure": {"cell": {"a": 8.036, "c": 3.918}, "sites": [["La", "4g", 0.1793, 0.6793, 0], ["Pd", "4h", 0.3767, 0.8767, 0.5], ["Pb", "2b", 0, 0, 0.5]], "relaxed_in": "r²SCAN", "starting_structure": "a measured one from the Crystallography Open Database"}, "values": {"unscreened_plasma_energy_of_free_electrons_eV": 3.59, "least_unscreened_plasma_energy_over_polarisations_eV": 3.24, "polarisation_of_plasmon_and_onset": "along c", "lowest_plasmon_eV": 9.04, "interband_onset_eV": null, "reflectance_percent": {"450 nm": 46, "550 nm": 43, "633 nm": 47, "650 nm": 48}, "permittivity_at_633_nm": {"ε1": 0.16, "ε2": 14}, "dip_in_reflectance": {"wavelength_nm": 530, "reflectance_percent": 43}, "interband_ε2": {"0.5 eV": 78, "0.75 eV": 33, "1 eV": 31, "1.25 eV": 25, "1.5 eV": 21, "2 eV": 13, "3 eV": 14, "5 eV": 7.3}, "colour_CIELAB": {"L*": 73, "a*": 3, "b*": -2, "C*": 4}, "sunlight_absorbed_by_an_opaque_piece_percent": 45, "daylight_through_a_10_nm_film_percent": 34, "width_of_hyperbolic_range_eV": 0.0, "absorption_of_a_small_sphere_in_water_um2_per_um3": {"400 to 700 nm": 16, "700 to 1350 nm": 6.7}, "mean_interband_ε2_from_800_to_2500_nm": 33}, "ground_state": {"method": "r²SCAN", "program": "dft", "energy_above_hull_meV_per_atom": 0, "magnetic_order": "none"}, "notes_on_the_results": {"notes": ["The free electrons' plasma energy is 3.59 eV (3.2 across c and 4.2 along c). The plasmon is given for light polarised along c, where the crystal conducts best. That polarisation's ε₁ first rises through zero at 1.73 eV, but with an ε₂ of 13 that is too damped to count as a plasmon. The lowest zero that is sharp, or has little loss, is the plasmon at 9.04 eV.", "Up to 8 eV, the mean ε₂ of the transitions between bands has a local peak of 15 at 2.7 eV. For light polarised along c, the ε₂ of the transitions between bands is already over 1 at 0.3 eV, the lowest energy that is looked at, so no onset is given. A clear window, in which it stays under 1 just above the plasmon, is looked for only where the plasmon lies under 5 eV.", "At 633 nm, by axis, ε is −1.7 + 15i across c and 3.8 + 11i along c. Depending on the polarisation, it reflects 51% across c and 39% along c, a contrast of 13 points by the unrounded values.", "The absorption of a small sphere of it in water has no strong, clear peak between 0.5 and 5 eV, but rises to 72 μm² per μm³ by 5 eV. The sphere's plasmon needs ε₁ near −3.5 and a small ε₂.", "From 1.73 eV to 2.23 eV, ε₁ is negative for one polarisation and positive for another, and that is the widest of several such stretches. But to count as hyperbolic it has to be larger in size than ε₂ in both, and no such range is 0.05 eV wide. Within that stretch it comes nearest at 1.84 eV, where ε is −2.6 + 16i across c and 1.8 + 11i along c."]}, "run_times": {"this_property": ["r²SCAN single point with independent-particle optics (10 atoms, 224 k-points, 139 empty bands): 55 min on 4 vCPUs (AMD EPYC)."]}}